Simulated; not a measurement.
{"material": "amorphous Be₀.₆Mg₀.₄O₀.₇₃N₀.₁₈ on monolayer MoS₂", "family": "amorphous insulators on monolayer channels", "design": {"channel": "MoS2", "host": "Be", "guest": "Mg", "share": 0.4, "nitrogen": 0.2}, "what": "one periodic stack of amorphous Be₀.₆Mg₀.₄O₀.₇₃N₀.₁₈ and monolayer MoS₂, with two interfaces", "formula": "Be51Mg34Mo12H8N16O65S24", "method": "A stack is periodic, with one perfect trigonal prismatic sheet of 12 formula units between the two faces of a film of the insulator. The film was melted and quenched alone by the learned potential PET-MAD, with every mass set to 25 u, and four hydrogens on each face, which extra anions balance (two H₂O in an oxide). Restraints kept it within 21 Å, the anions apart, and each hydrogen on an anion near its face. That potential, with D3's dispersion, laid the sheet on the film and set the stack's height. Then r²SCAN+rVV10 relaxed its atoms for up to about eight steps at Γ, and r²SCAN at one other k-point lined up the sheet and the film's middle by the potentials at their atoms. The insulator's edges are medians over 6 cells of the glass alone, which PET-MAD quenched and r²SCAN relaxed. They are from PBE0 with 1/ε∞ of exact exchange, in one snapshot of PET-MAD's zero-point and 300 K vibrations. The sheet is cut from the 2H crystal, as r²SCAN+rVV10 relaxes that. Its edges are the free sheet's in HSE06, each moved as spin–orbit coupling moves r²SCAN's. The code is our DFT code, but for the crystal, the spin–orbit shifts and the glass's ε∞, which are VASP's.", "check_against_measurements": {"summary": "This method failed its check, against 20 barriers for holes by photoemission on MoS₂ and WS₂ of one or more layers. A change of insulator was 1.31 eV off (root mean square), where 0.5 was allowed and predicting no change gives 1.28. The values were 1.0 eV off, and the worst, one each of TiO₂ and ZnO, 2.5 eV. Three changes of channel on silica were 0.95 eV off, against 0.57. Six conduction edges by internal photoemission were from 0.4 eV too low to 1.4 eV too high. These figures are from before hydrogen was tethered to the anions in the melt. The channel's gap, which the barrier for electrons subtracts, is unchecked, as are the density, the permittivity and the bonds.", "properties": {}}, "caveats": ["The barriers rest on the dipoles of the film's faces, which the potential and the assumed amount of hydrogen set, and the standard errors leave that out. The potential feels no long-range field, and nothing keeps a film unpolarised. So a stack's barriers are for the film's middle, between faces whose own can differ by 2 eV. An insulator that is grown on a sheet may meet it quite differently, and its screening of the sheet's gap isn't included.", "A stack has a gap if r²SCAN gives it over 0.3 eV at its one k-point. The others are averaged in, and the mean is unsound if they are the majority.", "By our own rule, a cell is partly crystallised if its cations' strongest Bragg peak is over half a perfect crystal's. Glassy ones have 0.15 to 0.4 of it, and some lie between.", "The hybrid's gaps of these glasses can miss those of real films by about 2 eV either way. Silica's is 9.9 eV against a measured 8.9 (Afanas'ev and Stesmans, 2000).", "The quick quench leaves defects in some films, such as molecules of water, or silicon with under four anions."], "this_stack": {"electron_barrier_ev": 3.257, "hole_barrier_ev": 0.028, "r2scan_gap_at_one_k_point_ev": 0.381}, "mean_of_all_stacks": {"electron_barrier_ev": 3.146, "hole_barrier_ev": 0.142, "percent_with_a_gap": 62.5}, "partly_crystallised": false, "strongest_bragg_peak_of_the_cations": 0.129, "closest_pair_across_without_hydrogen": {"atoms": "S–Be", "angstrom": 2.24}, "hydrogens_on_no_anion": 0, "quench_ps": 15.9, "structure_from_learned_potential": {"lattice_angstrom": [[11.0, 0.0, 0.0], [-5.5, 9.526, 0.0], [0.0, 0.0, 25.862]], "sites_fractional": [["Mo", 0.1579, 0.6831, 0.062], ["S", 0.8207, 0.3482, 0.0032], ["S", 0.8269, 0.3517, 0.1239], ["Mo", 0.3237, 0.0164, 0.0652], ["S", 0.9899, 0.6841, 0.0031], ["S", 0.9933, 0.6826, 0.1236], ["Mo", 0.1576, 0.184, 0.0648], ["S", 0.824, 0.8502, 0.0049], ["S", 0.825, 0.8496, 0.1253], ["Mo", 0.3253, 0.5161, 0.0628], ["S", 0.9897, 0.1803, 0.0042], ["S", 0.9915, 0.1863, 0.1244], ["Mo", 0.4926, 0.8495, 0.0653], ["S", 0.1586, 0.5152, 0.0012], ["S", 0.1541, 0.5134, 0.1199], ["Mo", 0.4907, 0.351, 0.0655], ["S", 0.1574, 0.0178, 0.0056], ["S", 0.1567, 0.0166, 0.125], ["Mo", 0.6582, 0.6835, 0.0648], ["S", 0.3253, 0.3482, 0.0042], ["S", 0.3235, 0.3517, 0.1247], ["Mo", 0.8246, 0.0162, 0.0655], ["S", 0.4939, 0.6849, 0.0041], ["S", 0.4901, 0.681, 0.1245], ["Mo", 0.6575, 0.1835, 0.0651], ["S", 0.3305, 0.8533, 0.0048], ["S", 0.3225, 0.8478, 0.1238], ["Mo", 0.8249, 0.5168, 0.0638], ["S", 0.4893, 0.1846, 0.0066], ["S", 0.4904, 0.1836, 0.1255], ["Mo", 0.9905, 0.8493, 0.0645], ["S", 0.6566, 0.5163, 0.0047], ["S", 0.6601, 0.5182, 0.1246], ["Mo", 0.9888, 0.3479, 0.062], ["S", 0.6588, 0.0168, 0.0056], ["S", 0.6574, 0.0174, 0.1256], ["O", 0.5035, 0.0427, 0.2507], ["O", 0.788, 0.59, 0.8298], ["Be", 0.5766, 0.5805, 0.5235], ["Mg", 0.3585, 0.479, 0.8039], ["O", 0.3799, 0.9419, 0.8187], ["O", 0.1676, 0.5672, 0.6454], ["Be", 0.0967, 0.9129, 0.3029], ["O", 0.6631, 0.3388, 0.4074], ["Be", 0.8379, 0.9476, 0.7455], ["Be", 0.7592, 0.4788, 0.3771], ["O", 0.9625, 0.0455, 0.8877], ["O", 0.7789, 0.7587, 0.4437], ["O", 0.5676, 0.5512, 0.5808], ["Be", 0.0855, 0.1528, 0.3303], ["O", 0.7137, 0.0884, 0.3486], ["O", 0.0014, 0.5982, 0.3041], ["Mg", 0.3646, 0.333, 0.5008], ["Be", 0.2954, 0.8354, 0.4335], ["O", 0.2949, 0.9764, 0.4407], ["Be", 0.3322, 0.754, 0.3691], ["Be", 0.1364, 0.459, 0.7556], ["Be", 0.704, 0.4427, 0.8058], ["Mg", 0.2771, 0.4882, 0.6764], ["N", 0.2872, 0.6046, 0.7548], ["Mg", 0.2652, 0.7296, 0.8076], ["Be", 0.8308, 0.1816, 0.3079], ["N", 0.6343, 0.8784, 0.2527], ["Be", 0.4877, 0.2206, 0.5728], ["Mg", 0.7493, 0.5393, 0.5947], ["Be", 0.2322, 0.9381, 0.8362], ["O", 0.7323, 0.4267, 0.7468], ["Be", 0.5867, 0.8836, 0.6524], ["O", 0.5694, 0.1169, 0.9048], ["Mg", 0.1483, 0.1696, 0.8566], ["Be", 0.5797, 0.9711, 0.2334], ["Mg", 0.4367, 0.2045, 0.799], ["Mg", 0.9526, 0.2053, 0.7361], ["O", 0.9032, 0.4559, 0.6834], ["O", 0.7171, 0.8413, 0.3541], ["O", 0.1293, 0.0412, 0.3375], ["Mg", 0.1794, 0.5018, 0.8897], ["O", 0.909, 0.4743, 0.5899], ["O", 0.2902, 0.7617, 0.4909], ["Mg", 0.5652, 0.9002, 0.3288], ["N", 0.7423, 0.6043, 0.6714], ["O", 0.7635, 0.1937, 0.7278], ["N", 0.2646, 0.6164, 0.2251], ["O", 0.7788, 0.4107, 0.4987], ["Be", 0.8405, 0.3617, 0.7341], ["Mg", 0.3151, 0.9364, 0.5235], ["N", 0.2643, 0.1086, 0.677], ["N", 0.2266, 0.8987, 0.9], ["O", 0.6028, 0.8835, 0.8794], ["O", 0.1132, 0.78, 0.8042], ["Be", 0.8497, 0.9239, 0.57], ["Mg", 0.2977, 0.0898, 0.3796], ["Be", 0.6081, 0.6296, 0.4471], ["Be", 0.9361, 0.5135, 0.5296], ["Be", 0.8094, 0.5175, 0.6973], ["Mg", 0.9449, 0.1664, 0.5528], ["O", 0.6361, 0.3247, 0.5992], ["O", 0.3351, 0.6927, 0.8739], ["Be", 0.014, 0.8283, 0.534], ["O", 0.8993, 0.5773, 0.405], ["N", 0.7286, 0.9201, 0.6191], ["Be", 0.0113, 0.51, 0.6384], ["Be", 0.2283, 0.0474, 0.4731], ["Be", 0.931, 0.4328, 0.3127], ["O", 0.5833, 0.7129, 0.4991], ["O", 0.6113, 0.3102, 0.8363], ["Mg", 0.6241, 0.6879, 0.6382], ["O", 0.2698, 0.1909, 0.4451], ["O", 0.1482, 0.3364, 0.7278], ["Be", 0.4937, 0.739, 0.862], ["Be", 0.6064, 0.0908, 0.7082], ["N", 0.395, 0.4005, 0.6612], ["Be", 0.7255, 0.0918, 0.7782], ["O", 0.227, 0.9016, 0.2864], ["Mg", 0.1991, 0.7116, 0.2788], ["O", 0.5809, 0.0216, 0.6526], ["Mg", 0.7177, 0.7082, 0.8156], ["O", 0.2855, 0.4622, 0.4727], ["Mg", 0.2892, 0.7242, 0.689], ["Mg", 0.5601, 0.4335, 0.7085], ["Mg", 0.4158, 0.6934, 0.4628], ["Be", 0.9223, 0.3561, 0.8298], ["N", 0.007, 0.0556, 0.599], ["O", 0.7433, 0.5353, 0.3243], ["Be", 0.4428, 0.9748, 0.7653], ["O", 0.7449, 0.1585, 0.4554], ["Be", 0.7534, 0.821, 0.5007], ["Be", 0.8361, 0.0874, 0.4653], ["O", 0.8394, 0.0434, 0.7885], ["Be", 0.0917, 0.3691, 0.3614], ["O", 0.4481, 0.8576, 0.407], ["Be", 0.6133, 0.5045, 0.2915], ["N", 0.0124, 0.6867, 0.5197], ["O", 0.7478, 0.7872, 0.7456], ["Be", 0.8032, 0.868, 0.4047], ["O", 0.5763, 0.9575, 0.7562], ["O", 0.189, 0.7112, 0.392], ["O", 0.9963, 0.8122, 0.714], ["O", 0.2419, 0.0847, 0.8225], ["Mg", 0.6803, 0.1989, 0.5193], ["Be", 0.1638, 0.096, 0.5684], ["Mg", 0.6146, 0.231, 0.2849], ["Mg", 0.3469, 0.4238, 0.4039], ["O", 0.2109, 0.3662, 0.8538], ["Mg", 0.0667, 0.979, 0.668], ["O", 0.9371, 0.8055, 0.2905], ["O", 0.0198, 0.2408, 0.485], ["Be", 0.6553, 0.3992, 0.4628], ["O", 0.5075, 0.6166, 0.4007], ["O", 0.8205, 0.3011, 0.2828], ["Be", 0.127, 0.4043, 0.4845], ["Mg", 0.4344, 0.9148, 0.8904], ["N", 0.5645, 0.3721, 0.2511], ["O", 0.3754, 0.741, 0.3161], ["O", 0.9299, 0.0344, 0.6997], ["Mg", 0.788, 0.035, 0.865], ["Be", 0.6575, 0.2175, 0.8609], ["O", 0.4589, 0.1109, 0.339], ["Be", 0.1174, 0.8213, 0.7461], ["Mg", 0.0882, 0.1727, 0.4285], ["O", 0.7809, 0.2039, 0.8371], ["N", 0.1531, 0.9837, 0.527], ["Mg", 0.5975, 0.125, 0.3991], ["O", 0.8846, 0.0301, 0.4141], ["Be", 0.8338, 0.7346, 0.71], ["N", 0.9891, 0.418, 0.3687], ["O", 0.4322, 0.3684, 0.7695], ["Be", 0.0355, 0.5895, 0.376], ["Be", 0.3837, 0.0086, 0.291], ["Be", 0.1308, 0.6564, 0.4985], ["Mg", 0.2739, 0.2614, 0.7229], ["Be", 0.3385, 0.0371, 0.7033], ["Be", 0.4402, 0.4143, 0.6023], ["O", 0.5274, 0.6604, 0.8194], ["Mg", 0.4581, 0.6816, 0.2582], ["Be", 0.8203, 0.0364, 0.3603], ["Be", 0.5903, 0.6774, 0.3508], ["Be", 0.7773, 0.327, 0.602], ["O", 0.9751, 0.39, 0.7727], ["O", 0.7893, 0.1956, 0.5827], ["O", 0.8119, 0.9849, 0.5134], ["Be", 0.6991, 0.0561, 0.6122], ["Mg", 0.9714, 0.6327, 0.8464], ["Mg", 0.8078, 0.882, 0.2802], ["N", 0.5744, 0.4806, 0.4771], ["Be", 0.8865, 0.0182, 0.6423], ["O", 0.4826, 0.1159, 0.7341], ["O", 0.9994, 0.4797, 0.8676], ["O", 0.8439, 0.7872, 0.5455], ["O", 0.0538, 0.4899, 0.4942], ["O", 0.924, 0.1019, 0.3111], ["O", 0.2722, 0.8755, 0.7208], ["Be", 0.3255, 0.2359, 0.6378], ["O", 0.4855, 0.737, 0.6734], ["N", 0.1745, 0.2951, 0.3632], ["Mg", 0.8767, 0.3723, 0.4371], ["N", 0.349, 0.2534, 0.5743], ["Be", 0.8956, 0.654, 0.3051], ["Mg", 0.5215, 0.7501, 0.751], ["O", 0.5487, 0.5965, 0.2997], ["O", 0.4871, 0.1072, 0.538], ["Mg", 0.8686, 0.6521, 0.4668], ["H", 0.4656, 0.3308, 0.2368], ["H", 0.6261, 0.4045, 0.2189], ["H", 0.1981, 0.5127, 0.2185], ["H", 0.2747, 0.6597, 0.1898], ["H", 0.5273, 0.1605, 0.9241], ["H", 0.2227, 0.969, 0.924], ["H", 0.9624, 0.0108, 0.9218], ["H", 0.1653, 0.8054, 0.9178]]}, "structure_after_r2scan": {"lattice_angstrom": [[11.0, 0.0, 0.0], [-5.5, 9.526, 0.0], [0.0, 0.0, 25.862]], "sites_fractional": [["Mo", 0.1399, 0.6947, 0.0741], ["S", 0.8039, 0.3606, 0.0135], ["S", 0.8064, 0.3624, 0.135], ["Mo", 0.3068, 0.0282, 0.0754], ["S", 0.9732, 0.696, 0.014], ["S", 0.9735, 0.6942, 0.1351], ["Mo", 0.1395, 0.1952, 0.0754], ["S", 0.8067, 0.8629, 0.0148], ["S", 0.8067, 0.8615, 0.1368], ["Mo", 0.3068, 0.5281, 0.0744], ["S", 0.9716, 0.1922, 0.0147], ["S", 0.9732, 0.1964, 0.1358], ["Mo", 0.4733, 0.861, 0.0762], ["S", 0.1397, 0.527, 0.0131], ["S", 0.1357, 0.5248, 0.133], ["Mo", 0.4724, 0.3622, 0.0752], ["S", 0.1398, 0.0288, 0.0151], ["S", 0.1396, 0.0281, 0.1359], ["Mo", 0.6413, 0.6964, 0.0752], ["S", 0.3058, 0.361, 0.0145], ["S", 0.3062, 0.3626, 0.1357], ["Mo", 0.8066, 0.0274, 0.0764], ["S", 0.4746, 0.6964, 0.0147], ["S", 0.4744, 0.6938, 0.1356], ["Mo", 0.6389, 0.1961, 0.0748], ["S", 0.3096, 0.8625, 0.0154], ["S", 0.3045, 0.8598, 0.1359], ["Mo", 0.8069, 0.5284, 0.0743], ["S", 0.4717, 0.1956, 0.0149], ["S", 0.4726, 0.1957, 0.1358], ["Mo", 0.9725, 0.8615, 0.075], ["S", 0.6394, 0.5289, 0.0146], ["S", 0.6412, 0.5288, 0.1353], ["Mo", 0.9701, 0.3595, 0.0736], ["S", 0.6402, 0.0277, 0.0158], ["S", 0.6396, 0.0304, 0.1363], ["O", 0.5449, 0.0534, 0.2589], ["O", 0.7773, 0.5728, 0.825], ["Be", 0.5637, 0.5621, 0.5132], ["Mg", 0.3521, 0.4709, 0.7993], ["O", 0.3768, 0.9371, 0.8182], ["O", 0.1566, 0.5578, 0.6419], ["Be", 0.1329, 0.9361, 0.2935], ["O", 0.6949, 0.3705, 0.3944], ["Be", 0.8322, 0.9308, 0.7436], ["Be", 0.7982, 0.513, 0.3696], ["O", 0.9602, 0.0484, 0.8893], ["O", 0.7887, 0.7642, 0.4383], ["O", 0.5601, 0.5311, 0.5709], ["Be", 0.1163, 0.176, 0.328], ["O", 0.7431, 0.1213, 0.3513], ["O", 0.0326, 0.6166, 0.3008], ["Mg", 0.3581, 0.3105, 0.4962], ["Be", 0.2829, 0.8157, 0.4293], ["O", 0.214, 0.9115, 0.4298], ["Be", 0.3976, 0.7652, 0.3749], ["Be", 0.1295, 0.45, 0.7497], ["Be", 0.6951, 0.4273, 0.7993], ["Mg", 0.2778, 0.4849, 0.6703], ["N", 0.2805, 0.5957, 0.7518], ["Mg", 0.2629, 0.726, 0.804], ["Be", 0.8823, 0.2456, 0.3207], ["N", 0.6787, 0.9062, 0.2371], ["Be", 0.482, 0.2037, 0.5692], ["Mg", 0.7477, 0.5282, 0.5828], ["Be", 0.2286, 0.9333, 0.8358], ["O", 0.7282, 0.415, 0.7405], ["Be", 0.5783, 0.8667, 0.6486], ["O", 0.5698, 0.1171, 0.9061], ["Mg", 0.139, 0.1606, 0.8524], ["Be", 0.6202, 0.0042, 0.2221], ["Mg", 0.4285, 0.1955, 0.7944], ["Mg", 0.9474, 0.1918, 0.7322], ["O", 0.8752, 0.4163, 0.6708], ["O", 0.7407, 0.8742, 0.3479], ["O", 0.1635, 0.0667, 0.3253], ["Mg", 0.1729, 0.4938, 0.8817], ["O", 0.9033, 0.4637, 0.5814], ["O", 0.2732, 0.7459, 0.4894], ["Mg", 0.6256, 0.9617, 0.3077], ["N", 0.7386, 0.5921, 0.6637], ["O", 0.7554, 0.1747, 0.7252], ["N", 0.2906, 0.6233, 0.2396], ["O", 0.7611, 0.4034, 0.4923], ["Be", 0.8274, 0.342, 0.7278], ["Mg", 0.3048, 0.919, 0.5262], ["N", 0.2627, 0.0986, 0.6745], ["N", 0.2296, 0.9002, 0.9014], ["O", 0.5955, 0.8756, 0.8802], ["O", 0.1086, 0.7743, 0.804], ["Be", 0.8498, 0.9207, 0.5681], ["Mg", 0.2943, 0.0736, 0.3788], ["Be", 0.6142, 0.6432, 0.44], ["Be", 0.9148, 0.5004, 0.5205], ["Be", 0.7969, 0.4967, 0.6882], ["Mg", 0.9459, 0.1646, 0.5542], ["O", 0.6317, 0.3091, 0.5947], ["O", 0.3274, 0.6868, 0.8718], ["Be", 0.9983, 0.8084, 0.537], ["O", 0.9412, 0.5941, 0.398], ["N", 0.7238, 0.9095, 0.6171], ["Be", 0.0022, 0.496, 0.6296], ["Be", 0.1962, 0.0089, 0.4701], ["Be", 0.9519, 0.4531, 0.3023], ["O", 0.5901, 0.7091, 0.4962], ["O", 0.6045, 0.2955, 0.831], ["Mg", 0.6297, 0.6819, 0.626], ["O", 0.2589, 0.158, 0.4456], ["O", 0.1423, 0.328, 0.7226], ["Be", 0.4868, 0.7321, 0.8604], ["Be", 0.5979, 0.0732, 0.7057], ["N", 0.3874, 0.3889, 0.6548], ["Be", 0.7196, 0.0754, 0.7758], ["O", 0.2616, 0.9129, 0.2869], ["Mg", 0.2418, 0.7275, 0.2959], ["O", 0.5693, 0.0033, 0.6506], ["Mg", 0.7049, 0.689, 0.8109], ["O", 0.2851, 0.4595, 0.4744], ["Mg", 0.2804, 0.7144, 0.6861], ["Mg", 0.5543, 0.4298, 0.7014], ["Mg", 0.4127, 0.6894, 0.4689], ["Be", 0.9134, 0.3428, 0.8243], ["N", 0.0053, 0.0481, 0.5985], ["O", 0.7831, 0.5747, 0.3185], ["Be", 0.4438, 0.9691, 0.7656], ["O", 0.7537, 0.1594, 0.4581], ["Be", 0.7585, 0.8156, 0.4996], ["Be", 0.8527, 0.0938, 0.4664], ["O", 0.8338, 0.027, 0.7871], ["Be", 0.1195, 0.3824, 0.36], ["O", 0.4529, 0.8737, 0.4195], ["Be", 0.6354, 0.5264, 0.2954], ["N", 0.995, 0.6721, 0.5155], ["O", 0.7382, 0.7698, 0.7417], ["Be", 0.8113, 0.8807, 0.4009], ["O", 0.5689, 0.9416, 0.7552], ["O", 0.2301, 0.6924, 0.3785], ["O", 0.9883, 0.7982, 0.712], ["O", 0.2349, 0.0763, 0.8201], ["Mg", 0.6829, 0.2052, 0.521], ["Be", 0.1584, 0.0816, 0.5665], ["Mg", 0.6425, 0.2511, 0.3085], ["Mg", 0.3806, 0.447, 0.4057], ["O", 0.2072, 0.3577, 0.8498], ["Mg", 0.0633, 0.9678, 0.6658], ["O", 0.9756, 0.8309, 0.2794], ["O", 0.026, 0.2364, 0.4866], ["Be", 0.6591, 0.4115, 0.4504], ["O", 0.5071, 0.653, 0.3991], ["O", 0.8347, 0.3202, 0.2791], ["Be", 0.1252, 0.4007, 0.4839], ["Mg", 0.4329, 0.9128, 0.8895], ["N", 0.5615, 0.3653, 0.2705], ["O", 0.4658, 0.7807, 0.322], ["O", 0.9244, 0.0194, 0.6983], ["Mg", 0.7817, 0.0233, 0.8635], ["Be", 0.6522, 0.2071, 0.8582], ["O", 0.4724, 0.0986, 0.3486], ["Be", 0.1103, 0.8125, 0.7451], ["Mg", 0.1034, 0.1854, 0.4275], ["O", 0.7736, 0.1902, 0.8338], ["N", 0.1419, 0.9607, 0.528], ["Mg", 0.5954, 0.0761, 0.4063], ["O", 0.9011, 0.0408, 0.4137], ["Be", 0.8256, 0.7182, 0.7053], ["N", 0.9941, 0.4037, 0.3578], ["O", 0.4301, 0.3635, 0.7642], ["Be", 0.0615, 0.585, 0.3676], ["Be", 0.4159, 0.021, 0.2952], ["Be", 0.1156, 0.6412, 0.4975], ["Mg", 0.2697, 0.2555, 0.7173], ["Be", 0.3337, 0.0241, 0.7013], ["Be", 0.4342, 0.3992, 0.5958], ["O", 0.5194, 0.6534, 0.8175], ["Mg", 0.5026, 0.7085, 0.2513], ["Be", 0.8449, 0.0575, 0.3587], ["Be", 0.5729, 0.7168, 0.3437], ["Be", 0.7791, 0.3224, 0.6076], ["O", 0.9654, 0.3805, 0.7666], ["O", 0.79, 0.1883, 0.5858], ["O", 0.8185, 0.9803, 0.5124], ["Be", 0.6948, 0.0462, 0.6121], ["Mg", 0.9611, 0.616, 0.8398], ["Mg", 0.8493, 0.9128, 0.2774], ["N", 0.5509, 0.4704, 0.4609], ["Be", 0.8818, 0.0069, 0.6409], ["O", 0.4776, 0.1024, 0.7322], ["O", 0.9903, 0.4656, 0.8626], ["O", 0.8363, 0.7778, 0.5479], ["O", 0.041, 0.4785, 0.4865], ["O", 0.9551, 0.1313, 0.3126], ["O", 0.2626, 0.8628, 0.7197], ["Be", 0.321, 0.2229, 0.6337], ["O", 0.4749, 0.7186, 0.668], ["N", 0.207, 0.3133, 0.3653], ["Mg", 0.872, 0.3705, 0.43], ["N", 0.3437, 0.2356, 0.5703], ["Be", 0.9319, 0.681, 0.2969], ["Mg", 0.5144, 0.7365, 0.7464], ["O", 0.5714, 0.6194, 0.2988], ["O", 0.4818, 0.0911, 0.5332], ["Mg", 0.9431, 0.7184, 0.4481], ["H", 0.4552, 0.3166, 0.2671], ["H", 0.5963, 0.366, 0.2339], ["H", 0.2373, 0.5171, 0.2447], ["H", 0.248, 0.6367, 0.2069], ["H", 0.5237, 0.1624, 0.922], ["H", 0.2203, 0.9694, 0.9248], ["H", 0.9628, 0.013, 0.923], ["H", 0.1645, 0.8052, 0.9177]]}, "definitions": "The barrier for holes is the channel's valence edge less the insulator's, and that for electrons is the insulator's conduction edge less the channel's. By our own rule, the glass's valence edge passes over one filled level for every 20 anions, which in oxides usually puts it 0.2 to 0.7 eV under the highest, and with nitrogen can put it further. Its conduction edge passes over up to as many empty levels that are spread over fewer than ten atoms.", "run_times": ["r²SCAN and HSE06 on the channel in our DFT code, 2 runs (3 to 12 atoms): 8 to 30 s each on 16 vCPUs (AMD EPYC, Intel Xeon).", "melt, quench and vibrations of the glass with PET-MAD, 6 runs (147 atoms): 3,149 to 3,360 s each on 4 vCPUs (AMD EPYC).", "r²SCAN relaxation of the glass in our DFT code, 6 runs (147 atoms): 102 to 812 s each on 16 vCPUs (AMD EPYC, Intel Xeon).", "levels of the glass in our DFT code, once with HSE06 and twice with dielectric-dependent PBE0, 6 runs (147 atoms): 258 to 689 s each on 16 vCPUs (AMD EPYC, Intel Xeon).", "melt and quench of the film with PET-MAD, 16 runs (174 atoms): 2,611 to 4,003 s each on 4 vCPUs (AMD EPYC).", "relaxation of the sheet on the film with PET-MAD and D3, 16 runs (210 atoms): 623 to 987 s each on 4 vCPUs (AMD EPYC).", "r²SCAN+rVV10 relaxation of the stack in our DFT code, 16 runs (210 atoms): 82 to 425 s each on 16 vCPUs (AMD EPYC, Intel Xeon)."]}